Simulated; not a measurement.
{"formula": "Pd7As2Te", "space_group": "I4/mmm", "property": "band gap", "method": {"name": "HSE06, without phonons or spin–orbit coupling, but for the values that name the coupling", "program": "dft", "known_error": "In our tests HSE06 closed several narrow gaps, of up to 0.3 eV, and an optical one of 0.75 eV. A zero can also be false where the real crystal has a lower symmetry."}, "notes": ["The calculation keeps the crystal's symmetry, so it could miss a gap that needs orbitals or charges to order, or atoms to pair."], "structure": {"cell": {"a": 4.12, "c": 19.812}, "sites": [["Pd", "2a", 0, 0, 0], ["Pd", "4d", 0, 0.5, 0.25], ["Pd", "8g", 0, 0.5, 0.104], ["As", "4e", 0, 0, 0.1731], ["Te", "2b", 0, 0, 0.5]], "relaxed_in": "r²SCAN", "starting_structure": "a calculated one from the Alexandria database"}, "values": {"band_gap_eV": 0.0, "band_gap_with_spin_orbit_eV": 0.0}, "ground_state": {"method": "r²SCAN", "program": "dft", "energy_above_hull_meV_per_atom": 55, "band_gap_eV": 0.0, "band_gap_with_spin_orbit_eV": 0.0, "magnetic_order": "none"}, "notes_on_the_results": {"notes": ["When HSE06 is made self-consistent with spin–orbit coupling, there is still no gap."]}, "run_times": {"this_property": ["HSE06 single point with band energies (10 atoms, 147 k-points, bands at 10 k-points): 46 s on 16 vCPUs (AMD EPYC).", "HSE06 single point (10 atoms, 147 k-points): 39 s on 16 vCPUs (AMD EPYC).", "r²SCAN+SOC single point with band energies (10 atoms, 243 k-points, with a search for the band edges over many further k-points): 34 s on 16 vCPUs (AMD EPYC).", "HSE06+SOC single point with band energies (10 atoms, 147 k-points, bands at 3 k-points): 3.9 min on 32 vCPUs (Intel Xeon).", "Together these used 2.6 vCPU-hours."]}}